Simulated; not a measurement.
{"formula": "Sc2Pt3Si2", "space_group": "Pbam", "property": "plasma frequency and Fermi velocity", "method": {"name": "r²SCAN", "program": "The DFT code and BoltzTraP2 26.3.1", "known_error": "In our tests on 28 metals, its plasma frequencies missed the measured ones by 13% in the median and were mostly too high, most of all in the magnets Fe and FeSn, at 1.7 and 2.6 times the measured."}, "notes": ["BoltzTraP2 interpolated the bands from 175 irreducible k-points. The sums over the Fermi surface are at 300 K, without spin–orbit coupling. The plasma frequency is Drude's, unscreened. All electrons are taken to have one mean free path λ, which isn't calculated. Correlations that make electrons heavier are left out."], "structure": {"cell": {"a": 6.378, "b": 8.686, "c": 4.051}, "sites": [["Sc", "4g", 0.1087, 0.3305, 0], ["Pt", "2a", 0, 0, 0], ["Pt", "4h", 0.1911, 0.588, 0.5], ["Si", "4h", 0.0744, 0.8508, 0.5]], "relaxed_in": "r²SCAN", "starting_structure": "a measured one from the Crystallography Open Database"}, "values": {"plasma_frequency_eV": 1.87, "rms_fermi_velocity_1e5_m_per_s": 3.56, "resistivity_times_mean_free_path_1e-16_ohm_m2": 52.1, "lowest_plasma_frequency_eV": 1.17, "highest_plasma_frequency_eV": 2.38, "resistivity_times_mean_free_path_along_best_axis_1e-16_ohm_m2": 33.9, "resistivity_times_mean_free_path_along_worst_axis_1e-16_ohm_m2": 113}, "ground_state": {"method": "r²SCAN", "program": "dft", "energy_above_hull_meV_per_atom": 0, "magnetic_order": "none"}, "notes_on_the_results": {"notes": ["The plasma frequency is 2.38 eV along c, 1.87 along b and 1.17 along a, with a root mean square of 1.87.", "The resistivity times λ is 33.9 × 10⁻¹⁶ Ω m² along c, 52.2 along b and 113 along a, with a harmonic mean of 52.1."]}, "run_times": {"this_property": ["r²SCAN single point with band energies, 3 runs (14 atoms, 180 k-points): from 10 s (bands at 69 k-points) to 16 s (bands at 320 k-points) on 16 vCPUs, summing to 39 s.", "BoltzTraP2, band interpolation and Boltzmann transport, 2 runs (14 atoms, 4 bands): 2 s (69 irreducible k-points) and 2 s (175 irreducible k-points) on 4 vCPUs (AMD EPYC).", "Together these used 11 vCPU-minutes."]}}